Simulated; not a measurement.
{"formula": "LaYbO3", "space_group": "Pnma", "property": "electronic permittivity and Born charges", "method": {"name": "HSE06 perturbation theory, with the ions held, on the structure from r²SCAN, in its magnetic order", "program": "dft", "known_error": "In our tests of HSE06 on 15 magnetic insulators, beside four in which it gave no value or didn't finish, the electronic permittivity was typically 6% from the measured one, and no crystal's mean error was much over 10%, except in two compounds of Eu, whose values were 20 and 51% too high."}, "notes": ["The indices and the reflectance, at normal incidence, hold well below the gap and above the vibrations, and the polarisability is by Clausius and Mossotti's relation. A single permittivity is a mean over directions, and the single index and the reflectance follow from the mean electronic permittivity. The principal indices are listed lowest first, and the birefringence is their spread.", "Tensors have x along a and y in the plane of a and b, and a Born tensor is that of the atom at its site's listed position, with a row for each direction of the field. An element's sites are numbered in the structure's order.", "The structure's stability wasn't tested in HSE06.", "The values leave out spin–orbit coupling.", "The remaining notes are on the crystal's structure and ground state.", "r²SCAN binds trivalent Yb too weakly, by about 0.6 eV for each Yb atom beyond its usual error, and divalent YbCl₂ by 0.4, in our tests against measurement. It also puts Yb's filled 4f levels too high, which narrows the gap of a compound of divalent Yb or closes it.", "Beside the open 4f shell of trivalent Ce, Eu or Yb, the gap in r²SCAN usually opens at the 4f levels, and was 4 to 8 times too narrow in our tests on five oxides.", "With spin–orbit coupling a gap in r²SCAN is usually too narrow, so it needn't be nearer the real one than the gap without.", "r²SCAN can choose the wrong magnetic order, or give one to a crystal that really has none."], "caution": "Some of these results are doubtful; see the notes after them.", "values": {"electronic_permittivity": 4.08, "refractive_index": 2.02, "principal_refractive_indices": [1.99, 2.03, 2.042], "birefringence": 0.052, "reflectance_below_the_gap": 0.114, "electronic_polarisability_Å3_per_formula_unit": 8.93, "electronic_permittivity_tensor": [[4.12, 0, 0], [0, 3.96, 0], [0, 0, 4.17]], "born_charges_e": [{"site": "La", "mean": 4.08, "tensor": [[4.21, 0, 0.15], [0, 3.71, 0], [0.33, 0, 4.32]]}, {"site": "Yb", "mean": 3.77, "tensor": [[3.77, -0.17, 0.19], [-0.13, 3.72, 0.23], [0.09, 0.1, 3.81]]}, {"site": "O1", "mean": -2.64, "tensor": [[-2.29, 0, -0.44], [0, -2.85, 0], [-0.47, 0, -2.79]]}, {"site": "O2", "mean": -2.6, "tensor": [[-2.85, 0.25, 0.27], [0.29, -2.29, 0.1], [0.26, 0.08, -2.67]]}]}, "structure": {"cell": {"a": 6.016, "b": 8.407, "c": 5.834}, "sites": [["La", "4c", 0.0491, 0.25, 0.4845], ["Yb", "4a", 0, 0, 0], ["O", "4c", 0.4452, 0.25, 0.6224], ["O", "8d", 0.1975, 0.5658, 0.6967]], "relaxed_in": "r²SCAN", "starting_structure": "a calculated one from the Materials Project"}, "ground_state": {"method": "r²SCAN", "program": "dft", "energy_above_hull_meV_per_atom": 0, "magnetic_order": "ferromagnetic", "kind_of_order_is_decided_in_this_method": false}, "notes_on_the_results": {"notes": ["Where the gap without exact exchange is narrow or closed, as it is here, HSE06's electronic permittivity can be far off.", "The remaining notes are on the crystal's structure and ground state.", "The magnetic order is undecided, since the lowest states are too close to rank with confidence.", "The gap depends on the order: in r²SCAN and on the same k-points, another state, with opposed spins and no net moment, has a gap that is 0.10 eV wider."]}, "run_times": {"this_property": ["HSE06 single point (20 atoms, 36 k-points, spin-polarised): 21 min on 16 vCPUs (Intel Xeon).", "HSE06 DFPT permittivity and Born charges with their ground state, with its SCF unconverged (20 atoms, 36 k-points, spin-polarised): 2.4 min on 32 vCPUs (Intel Xeon).", "HSE06 DFPT permittivity and Born charges with their ground state (20 atoms, 36 k-points, spin-polarised): 61 min on 32 vCPUs (Intel Xeon).", "Together these used 40 vCPU-hours."]}}